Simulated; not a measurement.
{"kind": "a ferroelectric domain wall's energy and its barrier to moving", "material": "HfO₂", "phase": "the polar orthorhombic phase (Pca2₁), with its long axis a, its polar and spacer layers of oxygen stacked along b, and its polar axis c. Its non-polar parent is taken as the cubic fluorite", "condition": "a bulk crystal strained across its polar axis, by 0% along a and −3% along b, with c relaxed, as in a film", "wall": "180° wall on (010), with the tetragonal pattern kept and the polar layers in register", "domains": "B is A under the operation (−a,b,−c) about a cation's site of the cubic fluorite. The tetragonal pattern is the oxygen columns' alternating shift along a.", "route": "As the wall moves, each oxygen stays within its own tetrahedron of cations.", "method": "Plane-wave PAW DFT at 0 K, with no applied field and no zero-point energy, in our DFT code, whose builds are named with the runs below. The main method is r²SCAN+rVV10, on whose forces the structures were relaxed. The periodic cell has 132 sites and two walls, and is 54 Å long. Its first two vectors are the single domain's, and its third was free, under that domain's own stress, so that the energies are enthalpies. The two domains were joined at a plane and relaxed, from 1 start. The learned potential PET-MAD then relaxed 15 shaken or shifted copies of one wall, and DFT tried 2 of the other forms that it found. The step is a climbing elastic band of 9 images, on which one wall moves by 4.87 Å to its next like place, everywhere at once. PET-MAD relaxed 4 starting paths, and DFT 1 of them, with steps that the potential proposed. For those starts and steps, a rough term for long-range electric fields was added to the potential. All that was done again in r²SCAN and PBEsol, each from its own relaxed crystal. The values in LDA and HSE06 are single points on the main method's structures, stretched to each one's own lattice, which tend to agree better than separate relaxations would. At this wall the LDA can favour the form halfway through a step, where it usually has no point. So its barriers, which count from a band's ends, can lie far under its highest climbs, as they did by 21 to 69% in three alloys that are rich in Zr. VASP 6.6.1 repeated the main method's points, with its own PAW potentials at 600 eV. Our DFT code's energies are on a 4×4×1 k-mesh through Γ, where the relaxations had it shifted, at a cutoff of 540 eV (510 in HSE06). Its search for lower electronic states was on for each of those points, which were closed shells, without spin. A real wall moves far more easily, by small nuclei and with the help of heat.", "numerical_checks": "In a few early wurtzites and PbTiO₃, VASP's wall energies and barriers on the same structures lay within 3% of these. In 19 walls a search three times as wide changed no energy by over 0.1%, and lowered no barrier by over 3.4 mJ/m² (7%). In short cells of 17 wurtzites and PbTiO₃ the RPA's wall energies lay 3 to 14% over r²SCAN's, and its barriers within 9%. In AgI, CuI and CuBr its energies were 25 to 290% higher, and its barriers up to 41%. In nine fluorites its energies lay within 3%, but for the Pbca wall's, which were about 10 mJ/m² (35 to 71%) lower, and its barriers were up to 54% higher. In longer cells GaN's values moved by under 1%, and the energy and barrier of PbTiO₃'s 90° wall by 1.5 and 11%.", "series": ["The 180° wall on (010), with the tetragonal pattern kept and the polar layers in register, moving so that each oxygen stays within its own tetrahedron of cations, in bulk HfO₂ that is strained across its polar axis, changing the strain along b"], "lab_check": "No measured wall energy, barrier or binding energy was found for HfO₂ or ZrO₂, so these values are unchecked. Of the first twelve 180° walls calculated in Hf₀.₅Zr₀.₅O₂, the main method's lowest is the one that is locally Pbca, which is the one that has been imaged (PMC8814215). That is a weak test, since earlier calculations agree. A preprint's line scans find more La at two of HfO₂'s walls than in the domains (arXiv:2603.15041), and our mark, set beforehand, was that La paired with a vacancy binds by over 0.05 eV at more than half of the walls. It does so at four of the six that were calculated, one of them by only 0.07 eV, and the other two give no binding, since the vacancy hops. That too is weak, as it tests only a sign, and our rule for telling a hop was settled after those runs.", "wall_energy_mJ_per_m2": {"r²SCAN+rVV10": 515.4, "r²SCAN": 478.8, "PBEsol": 482.8, "LDA": 532.4, "HSE06": 462.0, "r²SCAN+rVV10 in VASP": 526.5}, "barrier_to_one_step_mJ_per_m2": {"r²SCAN+rVV10": 101.8, "r²SCAN": 108.2, "PBEsol": 89.2, "LDA": 72.1, "HSE06": 91.8, "r²SCAN+rVV10 in VASP": 104.8}, "agreement": "The methods agree on the sign of the wall's energy, and span 13% of the largest value. The methods agree on the sign of the barrier, and span 33% of the largest value.", "frame": "The wall lies in the xy plane, with the domain A above it and B below, and a step moves it upwards, so that B grows. From the non-polar parent, A's cations are shifted against its anions towards +x, and B's towards −x, and at a 90° wall both towards +z as well. A row is a line of atoms along x.", "in_r²SCAN+rVV10": {"single_domain": {"lattice_Å": {"a": 5.231, "b": 4.867, "c": 5.095}, "tensile_stress_GPa": {"a": -4.0, "b": -10.9, "c": 0.0}, "change_of_polarisation_as_the_wall_passes_by_Berry_phases_µC_per_cm2": 118.8}, "expansion_across_the_wall_pm": 12, "offset_of_A's_cation_lattice_from_B's_along_x_and_y_pm": [2, 0], "rows_across_the_wall": {"columns": "element, height above the wall (Å), shift along x (Å) from the middle of its four cations in the cubic parent", "rows": ["O -7.3 0.596", "O -7.3 0.605", "O -4.9 -0.001", "O -4.9 0.000", "O -2.4 0.437", "O -2.4 0.538", "O 0.0 -0.001", "O 0.0 0.000", "O 2.4 -0.437", "O 2.4 -0.538", "O 4.9 0.001", "O 4.9 0.000", "O 7.3 -0.596", "O 7.3 -0.604"]}, "bonds_and_charges": {"about": "An ion's neighbours are the counter-ions within 1.27 times the mean of its three shortest bonds.", "in_a_domain": {"O": {"least_and_most_Bader_charge": [-1.37, -1.36]}, "Hf": {"ions_by_number_of_neighbours": {"7": 4}, "shortest_mean_longest_bond_Å": [2.006, 2.131, 2.202], "least_and_most_Bader_charge": [2.73, 2.73]}}, "within_2.9_Å_of_the_wall": {"O": {"least_and_most_Bader_charge": [-1.38, -1.34]}, "Hf": {"ions_by_number_of_neighbours": {"7": 4}, "shortest_mean_longest_bond_Å": [2.001, 2.149, 2.361], "least_and_most_Bader_charge": [2.73, 2.73]}}, "the_same_at_the_top_of_the_step": {"O": {"least_and_most_Bader_charge": [-1.38, -1.35]}, "Hf": {"ions_by_number_of_neighbours": {"8": 4}, "shortest_mean_longest_bond_Å": [2.018, 2.215, 2.556], "least_and_most_Bader_charge": [2.73, 2.74]}}}, "step": {"wall's_area_in_the_cell_Å2": 26.7, "images'_energies_meV": [0, 21, 80, 142, 169, 169, 169, 141, 81, 22, 0], "share_of_the_step's_dipole_by_formal_charges": [0.0, 0.07, 0.17, 0.28, 0.43, 0.5, 0.57, 0.72, 0.83, 0.93, 1.0], "furthest_move": "O, by 1.24 Å", "order": "The cell's 2 moving rows go together.", "field_that_would_tilt_every_image_below_the_start_to_first_order_MV_per_cm": 5.2}}, "in_r²SCAN": {"lattice_Å": {"a": 5.246, "b": 4.879, "c": 5.11}, "tensile_stress_GPa": {"a": -3.8, "b": -11.0, "c": 0.0}, "change_of_polarisation_as_the_wall_passes_by_Berry_phases_µC_per_cm2": 114.9}, "in_PBEsol": {"lattice_Å": {"a": 5.228, "b": 4.867, "c": 5.095}, "tensile_stress_GPa": {"a": -3.8, "b": -10.4, "c": 0.0}, "change_of_polarisation_as_the_wall_passes_by_Berry_phases_µC_per_cm2": 119.1}, "band_edges": {"about": "On the k-mesh, with the potentials lined up in the middles of the domains.", "r²SCAN+rVV10": {"gap_of_a_single_domain_eV": 4.93, "gap_of_the_cell_with_walls_eV": 4.851, "shifts_of_its_valence_and_conduction_edges_eV": [0.12, 0.04]}, "HSE06": {"gap_of_a_single_domain_eV": 6.074, "gap_of_the_cell_with_walls_eV": 5.984, "shifts_of_its_valence_and_conduction_edges_eV": [0.13, 0.04]}}, "structure_in_r²SCAN+rVV10": {"about": "The atoms within 5.5 Å of the plane where the domains were joined, in Å.", "cell": [[5.095, 0.0, 0.0], [0.0, 5.231, 0.0], [0.0, 0.0, 53.778]], "atoms": ["O 1.268 1.229 -5.123", "O 3.815 1.387 -5.123", "O 1.269 3.832 -4.703", "O 3.817 4.015 -4.704", "Hf -0.013 2.453 -3.787", "Hf 2.535 0.163 -3.787", "O 1.746 1.863 -2.756", "O 4.293 0.753 -2.756", "O 1.847 4.520 -2.153", "O 4.395 3.327 -2.153", "Hf 0.083 -0.089 -1.172", "Hf 2.631 2.705 -1.172", "O 1.273 1.173 0.005", "O 3.821 1.442 0.005", "O 1.274 3.679 0.004", "O 3.822 4.168 0.005", "Hf -0.082 2.705 1.180", "Hf 2.465 -0.090 1.180", "O 0.802 1.862 2.765", "O 3.350 0.752 2.765", "O 0.701 4.519 2.162", "O 3.249 3.327 2.162", "Hf 0.013 0.162 3.796", "Hf 2.561 2.452 3.796", "O 1.280 1.228 5.132", "O 3.828 1.387 5.132", "O 1.279 3.831 4.713", "O 3.827 4.015 4.713"]}, "run_times": ["r²SCAN+rVV10 relaxation of the unit cell in our DFT code, with starts or steps proposed by the learned potential PET-MAD, and its Berry phases, 2 runs (12 atoms): 73 to 113 s each on 8 vCPUs (AMD EPYC).", "r²SCAN+rVV10 relaxations and elastic bands of a clean wall in our DFT code, with starts or steps proposed by the learned potential PET-MAD and a rough term for long-range fields (132 atoms): 9,682 s on 16 vCPUs (Intel Xeon).", "r²SCAN+rVV10 single points in our DFT code, with a search for lower electronic states (132 atoms): 1,283 s on 16 vCPUs (AMD EPYC).", "LDA relaxation of the unit cell in our DFT code, with starts or steps proposed by the learned potential PET-MAD, and its Berry phases, 2 runs (12 atoms): 55 to 197 s each on 8 vCPUs (AMD EPYC, Intel Xeon).", "LDA single points in our DFT code, with a search for lower electronic states (132 atoms): 288 s on 16 vCPUs (Intel Xeon).", "HSE06 relaxation of the unit cell in our DFT code, with starts or steps proposed by the learned potential PET-MAD, 2 runs (12 atoms): 63 to 112 s each on 8 vCPUs (AMD EPYC, Intel Xeon).", "HSE06 single points in our DFT code, with a search for lower electronic states (132 atoms): 11,251 s on 32 vCPUs (AMD EPYC 9755).", "r²SCAN relaxation of the unit cell in our DFT code, with starts or steps proposed by the learned potential PET-MAD, and its Berry phases, 2 runs (12 atoms): 61 to 108 s each on 8 vCPUs (AMD EPYC, Intel Xeon).", "r²SCAN relaxations and elastic bands of a clean wall in our DFT code, with starts or steps proposed by the learned potential PET-MAD and a rough term for long-range fields (132 atoms): 10,919 s on 16 vCPUs (Intel Xeon).", "r²SCAN single points in our DFT code, with a search for lower electronic states (132 atoms): 1,254 s on 16 vCPUs (AMD EPYC).", "PBEsol relaxation of the unit cell in our DFT code, with starts or steps proposed by the learned potential PET-MAD, and its Berry phases, 2 runs (12 atoms): 63 to 129 s each on 8 vCPUs (AMD EPYC, Intel Xeon).", "PBEsol relaxations and elastic bands of a clean wall in our DFT code, with starts or steps proposed by the learned potential PET-MAD and a rough term for long-range fields (132 atoms): 17,422 s on 16 vCPUs (Intel Xeon).", "PBEsol single points in our DFT code, with a search for lower electronic states (132 atoms): 248 s on 16 vCPUs (AMD EPYC)."]}